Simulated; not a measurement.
{"formula": "Zr2TaRh3", "space_group": "Immm", "property": "Bader charges", "method": {"name": "r²SCAN, with Bader's analysis of the density", "program": "our DFT code", "known_error": "In our tests on over 100 crystals, our DFT code's and VASP's mean charges of an element differed by 0.01 e in the median, and by about 0.3 e at most, in perchlorates, where our DFT code's match a calculation with all the electrons."}, "notes": ["Sites are numbered by element in the order of the structure's list, and are given only where an element's atoms differ by 0.05 e or more.", "A Bader charge is not an oxidation state: in a salt it's usually smaller, and in an alloy it also counts how the atoms share the space.", "Our own script averages the atoms' charges, and gives any maximum of the density on a bond between two like atoms of a non-metal or metalloid to those atoms.", "Electrons between the atoms, as in an electride, count as an atom's unless the density has a maximum there.", "The values leave out spin–orbit coupling."], "values": {"mean_charges_e": {"Zr": 1.64, "Ta": 1.4, "Rh": -1.56}, "charges_of_unlike_sites_e": {"Rh1": -1.2, "Rh2": -1.74}, "mean_basin_volumes_Å3": {"Zr": 14.0, "Ta": 13.3, "Rh": 21.4}}, "structure": {"cell": {"a": 3.296, "b": 4.295, "c": 14.898}, "sites": [["Zr", "4i", 0, 0, 0.3243], ["Ta", "2b", 0, 0.5, 0.5], ["Rh", "2d", 0.5, 0, 0.5], ["Rh", "4i", 0, 0, 0.1379]], "relaxed_in": "r²SCAN", "starting_structure": "a calculated one from the Alexandria database"}, "ground_state": {"method": "r²SCAN", "program": "our DFT code", "energy_above_hull_meV_per_atom": 12, "magnetic_order": "none"}, "run_times": {"this_property": ["Our DFT code, r²SCAN single point with Bader charges (6 atoms, 972 k-points): 28 s on 4 vCPUs (AMD EPYC)."]}}